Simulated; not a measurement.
{"formula": "Hg2Ga2I7", "space_group": "P1", "property": "Bader charges", "method": {"name": "r²SCAN+rVV10, with Bader's analysis of the density", "program": "our DFT code", "known_error": "In our tests on over 100 crystals, our DFT code's and VASP's mean charges of an element differed by 0.01 e in the median, and by about 0.3 e at most, in perchlorates, where our DFT code's match a calculation with all the electrons."}, "notes": ["Sites are numbered by element in the order of the structure's list, and are given only where an element's atoms differ by 0.05 e or more.", "A Bader charge is not an oxidation state: in a salt it's usually smaller, and in an alloy it also counts how the atoms share the space.", "Our own script averages the atoms' charges, and gives any maximum of the density on a bond between two like atoms of a non-metal or metalloid to those atoms.", "Electrons between the atoms, as in an electride, count as an atom's unless the density has a maximum there.", "The values leave out spin–orbit coupling."], "caution": "The crystal's structure or ground state is in some doubt; see the notes after the results.", "values": {"mean_charges_e": {"Hg": 0.2, "Ga": 1.02, "I": -0.35}, "charges_of_unlike_sites_e": {"I1": -0.3, "I2": -0.37, "I3": -0.36, "I4": -0.36, "I5": -0.35, "I6": -0.34, "I7": -0.37}, "mean_basin_volumes_Å3": {"Hg": 33.1, "Ga": 15.2, "I": 46.8}}, "structure": {"cell": {"a": 7.972, "b": 7.388, "c": 7.38, "alpha": 95.81, "beta": 83.28, "gamma": 86.12}, "sites": [["Hg", "1a", 0, 0, 0], ["Hg", "1a", 0.2288, 0.7951, 0.1776], ["Ga", "1a", 0.488, 0.2577, 0.7052], ["Ga", "1a", 0.8523, 0.5003, 0.3719], ["I", "1a", 0.1144, 0.393, 0.1312], ["I", "1a", 0.254, 0.0839, 0.5786], ["I", "1a", 0.4299, 0.5979, 0.7314], ["I", "1a", 0.5772, 0.115, 0.9827], ["I", "1a", 0.6386, 0.6646, 0.2055], ["I", "1a", 0.7666, 0.1742, 0.4596], ["I", "1a", 0.9403, 0.6777, 0.6502]], "relaxed_in": "r²SCAN+rVV10", "starting_structure": "a calculated one from the Alexandria database"}, "ground_state": {"method": "r²SCAN+rVV10", "program": "our DFT code", "energy_above_hull_meV_per_atom": 82, "magnetic_order": "none"}, "notes_on_the_results": {"notes": ["The remaining notes are on the crystal's structure and ground state.", "The crystal's relaxation moved far from the starting structure."]}, "run_times": {"this_property": ["Our DFT code, r²SCAN+rVV10 single point with Bader charges (11 atoms, 240 k-points): 1.9 min on 16 vCPUs (Intel Xeon)."]}}